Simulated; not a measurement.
{"subject": "Segregation of F as an interstitial to the Σ3 (112)[1-10] symmetric tilt boundary of CoSi2 (fluorite)", "series": ["Guests as interstitials at the Σ3 (112)[1-10] symmetric tilt boundary of CoSi2 (fluorite), in which the guest changes", "F as an interstitial at the grain boundaries of CoSi2 (fluorite), in which the boundary changes"], "method": "Plane-wave PAW r²SCAN, at a cutoff of 570 eV, with no spin–orbit coupling, zero-point energy or entropy. The periodic cell has 198 sites and one guest for every 1.04 nm² of the boundary, 9.2 Å from its images. Its size is fixed, and its second boundary, whose atoms are held, is 12.1 Å away. The learned potential PET-MAD proposed forms at the boundary from 66 starts. r²SCAN relaxed 9 of those forms, mostly the likeliest to be lowest. The perfect crystal, in a cell of 96 sites, was searched likewise. The potential also started the guest on the host's sites, with that atom pushed into a hole or onto the face, and in further holes. Forms that DFT found lower from those are included. Throughout, the perfect crystal included, the guest is an added atom. It may prefer another sort of site, which isn't compared here. A guest beside a vacancy wasn't tried, and a large one may lie lower there. Relaxations ran to 0.015 eV/Å, looser than the program's default, on 4 k-points with a Gaussian smearing of 0.25 eV. Each energy is a single point on 24 k-points, at a smearing of 0.15 eV, with a search for lower electronic states, extrapolated to no smearing. In those the program solves a few k-points and interpolates to the rest, which isn't its default, and the search's trials take a coarser mesh. The other cells' meshes are about as dense. The other methods are such single points on r²SCAN's lowest structures, scaled to their own volume of CoSi2: PBEsol (510 eV, lengths × 0.9993) and RPBE (510 eV, lengths × 1.0144). Neighbours are an element's atoms up to 1.25 times as far as its nearest. A segregation energy is a form's energy less that of the guest's lowest form in the perfect crystal, so a negative one means that the boundary binds it. The perfect crystal's lowest form was also relaxed in r²SCAN in a cell of 324 sites. That changes its lowest energy by -0.10 eV in r²SCAN, and the segregation energies count from there. PBEsol and RPBE take r²SCAN's change. Whether the guest would dissolve or precipitate isn't tested.", "known_errors": "In our tests on 6 cases in conducting compounds, twice the area moved the lowest segregation energy by 0.03 eV on average (3% of the mean size, and at most 0.05 eV), and the change in the work of separation by 0.02 eV on average (2% of the mean size, and at most 0.03 eV). Harder searches on other potentials found a form over 0.05 eV lower, in the bulk or at the boundary, in 1 of 20 random cases, and on the faces in 1 of 20. The wider cells were of NiAl, RuAl and TiN, the searches were in those, ZrN and TaN, and neither had a silicide or an antisite. An added guest in a conducting compound has many forms. ", "lab_check": "Too few measurements could be compared to pass or fail our segregation energies in conducting compounds. Against the only one, a loosely measured free energy in NiAl, r²SCAN bound the guest too strongly, by 438% of the measured size.", "clean_boundary": {"method": "r²SCAN", "crystal": "fluorite", "sigma": 3, "disorientation_deg": 60.0, "energy_J_m2": 0.712, "excess_volume_A": 0.14, "work_of_separation_J_m2": 3.52, "roomiest_hole_radius_A": 2.33, "roomiest_hole_radius_in_the_bulk_A": 2.3, "repeat_in_coincidence_cells": 1, "found_by": "A search of 869 trials on interatomic potentials, ranked by the learned PET-MAD, varied the grains' slide, the boundary's number of atoms and its repeat, at the crystal's composition. r²SCAN relaxed the lowest candidates, and this is the lowest of those that ended soundly, or the simplest that ties with it."}, "in_the_perfect_crystal": [{"form": "near a site of Co, whose atom it has pushed into a hole", "r²SCAN": {"site_without_the_guest": {"neighbours": "8 Si at a mean 2.30 Å", "Voronoi_volume_A3": 10.6}, "guest_to_the_pushed_atom_A": 3.18, "guest_off_that_site_A": 0.95, "guest_to_neighbours_A": {"Si": [1.85, 1.86]}, "guest_Voronoi_volume_A3": 13.8, "largest_move_of_the_host_but_for_the_pushed_atom_A": 0.26, "guest_Bader_charge_e": -0.99}}, {"form": "interstitial", "r²SCAN": {"nearest_site_of_the_clean_cell_A": 1.36, "guest_to_neighbours_A": {"Si": [1.79, 1.79], "Co": [1.9]}, "guest_Voronoi_volume_A3": 11.8, "largest_move_of_the_host_A": 0.53, "guest_Bader_charge_e": -0.97, "above_the_lowest_eV": 1.11}}], "at_the_boundary": [{"form": "interstitial, on the plane", "such_places_per_nm2": 2.89, "r²SCAN": {"nearest_site_of_the_clean_cell_A": 2.05, "guest_to_neighbours_A": {"Si": [1.88, 1.88]}, "guest_Voronoi_volume_A3": 12.1, "largest_move_of_the_host_A": 0.35, "guest_Bader_charge_e": -0.96, "segregation_energy_eV": -1.34}}, {"form": "interstitial, 2.0 Å from the plane", "such_places_per_nm2": 2.89, "r²SCAN": {"nearest_site_of_the_clean_cell_A": 1.16, "guest_to_neighbours_A": {"Si": [1.73], "Co": [1.99, 2.02]}, "guest_Voronoi_volume_A3": 12.9, "largest_move_of_the_host_A": 1.26, "guest_Bader_charge_e": -0.89, "segregation_energy_eV": 0.18}}, {"form": "interstitial, 0.6 Å from the plane", "such_places_per_nm2": 5.78, "r²SCAN": {"nearest_site_of_the_clean_cell_A": 1.2, "guest_to_neighbours_A": {"Si": [1.68], "Co": [1.93]}, "guest_Voronoi_volume_A3": 13.2, "largest_move_of_the_host_A": 0.92, "guest_Bader_charge_e": -0.92, "segregation_energy_eV": 0.19}}, {"form": "interstitial, 1.1 Å from the plane", "such_places_per_nm2": 2.89, "r²SCAN": {"nearest_site_of_the_clean_cell_A": 1.39, "guest_to_neighbours_A": {"Si": [1.72], "Co": [2.05, 2.16]}, "guest_Voronoi_volume_A3": 12.4, "largest_move_of_the_host_A": 0.76, "guest_Bader_charge_e": -0.92, "segregation_energy_eV": 0.3}}, {"form": "interstitial, 1.8 Å from the plane", "such_places_per_nm2": 2.89, "r²SCAN": {"nearest_site_of_the_clean_cell_A": 1.08, "guest_to_neighbours_A": {"Si": [1.8, 1.98], "Co": [1.95]}, "guest_Voronoi_volume_A3": 12.3, "largest_move_of_the_host_A": 0.76, "guest_Bader_charge_e": -0.94, "segregation_energy_eV": 0.44}}], "lowest_form": {"segregation_energy_eV": {"r²SCAN": -1.34, "PBEsol": -1.44, "RPBE": -1.31}, "agreement": "The methods agree on the sign. In r²SCAN, PBEsol and RPBE the boundary binds the guest. They span 0.13 eV, or 9% of the largest."}, "cohesion": {"method": "The cell is parted at the weakest cut that was found for the clean boundary (others may be as weak) by 13 Å of vacuum, with a dipole correction, and relaxed. The change in the work of separation is the guest's energy on the faces less that in its lowest form at the boundary (Rice and Wang's measure), so a positive one strengthens it and a negative one embrittles it. This is ideal brittle parting, with no plasticity, and it matters only as far as the guest gathers there. r²SCAN relaxed 3 of the potential's forms on the faces.", "lab_check": "Too few measurements could be compared to pass or fail our changes to cohesion in conducting compounds. r²SCAN had the right sign for 0 of 2 guests that mechanical tests find to strengthen NiAl's boundaries, or for 2 of 2 with the guest left where the cut finds it. No other compound was checked.", "doubts": ["Some of these results are doubtful; see the notes after them."], "with_the_guest_in_its_lowest_form_on_or_just_under_either_face": {"form": "added, 0.5 Å beyond the outermost plane of a face that ends in Si", "r²SCAN": {"guest_to_neighbours_A": {"Si": [1.61]}, "largest_move_of_the_host_A": 0.2, "guest_Bader_charge_e": -0.89, "change_in_work_function_eV": 0.17, "segregation_energy_eV": -3.75}, "change_in_work_of_separation_eV_per_guest": {"r²SCAN": -2.41, "PBEsol": -2.16, "RPBE": -2.38}, "at_this_coverage": {"r²SCAN": {"J_m2": -0.37, "percent_of_the_clean_work": -10.6}}, "agreement": "The methods agree on the sign. In r²SCAN, PBEsol and RPBE it lowers the work of separation of the boundary. They span 0.25 eV, or 10% of the largest."}, "with_the_guest_left_where_that_cut_finds_it": "the same form", "notes_on_the_results": {"doubts": ["So its faces are metastable, and the value of a guest that disturbs them is unsure by up to about 0.9 eV."]}}, "structure": {"about": "The lowest form at the boundary, relaxed in r²SCAN, in Å, from the guest outwards. The boundary is normal to z.", "cell": [[11.276, 0.0, 0.0], [0.0, 9.207, 0.0], [0.0, 0.0, 24.144]], "atoms": "F 0.00 0.00 0.00; Si 1.75 -0.68 -0.07; Si -1.76 -0.67 -0.07; Si 0.00 2.07 1.23; Si 0.00 -2.07 -1.49; Co -2.01 1.87 -0.03; Co 2.00 1.88 -0.02; Si 0.00 -2.63 0.92; Si 0.00 2.61 -1.21; Si 1.91 0.58 2.10; Si -1.92 0.58 2.10; Co 1.89 -1.16 -2.26; Co -1.90 -1.15 -2.26; Si 1.89 1.15 -2.28; Si -1.90 1.15 -2.28; Co -1.88 -1.75 1.93; Co 1.88 -1.75 1.93; Si 0.00 -1.06 3.15; Si 0.00 -0.38 -3.40; Co 0.00 1.22 3.26; Co 0.00 1.91 -3.37; Co 0.00 -4.27 -1.25; Si 3.76 -1.97 -1.36; Si -3.76 -1.97 -1.36; Co 0.00 4.32 1.11; Si 3.90 1.97 1.20; Si -3.90 1.97 1.20; Si -1.88 4.14 -0.29; Si 1.88 4.15 -0.29; Si 1.92 -3.51 -2.35; Si -1.92 -3.51 -2.34; Si 3.76 -2.67 0.96; Si -3.76 -2.66 0.96; Si 3.79 2.60 -1.28; Si -3.79 2.60 -1.28; Si 0.00 3.57 3.26; Si -1.86 -4.08 2.19; Si 1.86 -4.08 2.19; Si 3.75 -1.09 3.17; Si -3.75 -1.09 3.17; Si 3.74 -0.36 -3.42; Si -3.75 -0.36 -3.42; Co 3.78 1.19 3.27; Co -3.78 1.20 3.27; Si 1.89 2.02 4.35; Si -1.89 2.02 4.35; Si -1.88 -1.90 -4.48; Si 1.88 -1.90 -4.48; Si -1.88 -2.55 4.22; Si 1.88 -2.55 4.22; Si 0.00 4.21 -3.43; Si 0.00 0.49 5.42; Co 3.74 1.94 -3.44; Co -3.75 1.95 -3.45; Si 1.86 2.69 -4.51; Si -1.86 2.69 -4.51; Co 0.00 -1.82 5.32; Co 0.00 -1.13 -5.56; Si 0.00 1.17 -5.58; Si 5.64 -0.89 0.04; Co 3.69 4.24 1.11; Co -3.69 4.24 1.12; Co -5.64 1.43 -0.18; Co 3.83 -4.25 -1.21; Co -3.83 -4.25 -1.21; Si 5.64 0.45 2.14; Si 3.76 3.54 3.27; Si -3.76 3.54 3.27; Co 5.64 -1.05 -2.20; Si 5.64 1.19 -2.48; Co 5.64 -1.87 2.02; Co 1.88 4.34 4.32; Co -1.88 4.34 4.32; Co -1.88 -4.21 -4.49; Co 1.88 -4.21 -4.49; Si 0.00 -3.44 -5.56; Si -3.77 4.24 -3.42; Si 3.77 4.24 -3.42; Si -3.76 0.48 5.44; Si 3.76 0.48 5.44; Co -3.75 -1.82 5.34; Co 3.75 -1.82 5.34; Si -1.87 -1.05 6.44; Si 1.87 -1.05 6.44; Si 0.00 -4.12 5.41; Co -3.76 -1.13 -5.56; Co 3.77 -1.13 -5.56; Si -5.64 3.87 -0.10; Si -3.75 1.18 -5.62; Si 3.75 1.18 -5.62; Co 1.88 1.25 6.52; Co -1.88 1.25 6.52; Si -1.88 -0.36 -6.65; Si 1.88 -0.36 -6.65; Si 5.64 -3.44 -2.36; Co -1.87 1.94 -6.70; Co 1.87 1.94 -6.71; Si 5.64 -4.17 2.18; Si 5.64 2.01 4.37; Si -5.64 -1.87 -4.45; Si 5.64 -2.59 4.26; Si -3.75 -3.43 -5.57; Si 3.76 -3.43 -5.57; Si -1.88 3.56 6.49; Si 1.88 3.56 6.49; Si 5.64 2.72 -4.55; Si 3.76 -4.13 5.41; Si -3.76 -4.13 5.41; Si 0.00 2.02 7.60; Si 0.00 -2.59 7.51; Si 0.00 -1.90 -7.73; Si -1.88 4.23 -6.66; Si 1.88 4.23 -6.66; Si 0.00 2.68 -7.82; Co 5.64 4.32 4.33; Co -5.64 -4.17 -4.49; Si -5.64 -1.06 6.44; Co -5.64 1.25 6.54; Si 3.76 2.02 7.61; Si -3.76 2.02 7.61; Si -5.64 -0.36 -6.66; Co 0.00 4.31 7.59; Si -3.76 -2.59 7.52; Co 0.00 -4.21 -7.73; Si -3.76 -1.89 -7.73; Si 3.76 -1.89 -7.73; Si 3.76 -2.59 7.52; Si -1.88 0.49 8.66; Si 1.88 0.49 8.66; Co -5.64 1.94 -6.71; Co -1.87 -1.82 8.61; Co 1.88 -1.82 8.61; Si -3.75 2.68 -7.81; Si 3.76 2.68 -7.81; Co -1.88 -1.09 -8.82; Co 1.88 -1.09 -8.82; Si -1.88 1.19 -8.87; Si 1.88 1.19 -8.87; Si -5.64 3.55 6.50; Co -3.76 4.31 7.60; Co 3.76 4.31 7.60; Co -3.76 -4.21 -7.73; Co 3.76 -4.21 -7.73; Si -1.88 -3.43 -8.81; Si 1.88 -3.43 -8.81; Si 0.00 -1.05 9.64; Si -5.64 4.25 -6.66; Si -1.88 -4.11 8.66; Si 1.88 -4.11 8.66; Co 0.00 1.24 9.84; Si 0.00 -0.42 -9.98; Co 0.00 1.91 -10.07; Si -5.64 0.48 8.66; Si -3.75 -1.05 9.64; Si 3.76 -1.05 9.64; Si 0.00 3.63 9.76; Co -5.63 -1.82 8.61; Co -5.64 -1.09 -8.83; Si -5.64 1.20 -8.88; Co -3.76 1.23 9.84; Co 3.76 1.23 9.84; Si -3.76 -0.42 -9.98; Si 3.76 -0.42 -9.98; Si 0.00 4.24 -9.87; Co -3.76 1.91 -10.07; Co 3.76 1.91 -10.07; Si -5.64 -3.43 -8.81; Si -1.88 2.11 10.69; Si 1.88 2.11 10.69; Si -3.76 3.63 9.76; Si 3.76 3.63 9.76; Si -5.64 -4.12 8.66; Si -1.88 -2.44 10.79; Si 1.88 -2.44 10.79; Si -1.88 -1.89 -10.90; Si 1.88 -1.89 -10.90; Si -3.76 4.24 -9.87; Si 3.76 4.24 -9.87; Si -1.88 2.73 -11.11; Si 1.88 2.73 -11.11; Co -1.88 -4.20 -10.93; Co 1.88 -4.20 -10.93; Co -1.88 4.40 10.88; Co 1.88 4.40 10.88; Co 0.00 -1.44 11.93; Si 0.00 0.95 12.07; Si -5.64 2.11 10.69; Si -5.64 -2.44 10.79; Si -5.64 -1.89 -10.90; Si 0.00 -3.83 11.92; Co -3.76 -1.44 11.93; Co 3.76 -1.44 11.93; Si -3.76 0.95 12.07; Si 3.76 0.95 12.07; Si -5.64 2.73 -11.11; Co -5.64 -4.20 -10.93; Co -5.64 4.40 10.88; Si -3.76 -3.83 11.92; Si 3.76 -3.83 11.92"}, "run_times": ["relaxations with the learned potential PET-MAD, which propose the guest's sites, 4 runs (96 to 198 atoms): 121 to 509 s each on 16 vCPUs (AMD EPYC, Intel Xeon).", "r²SCAN relaxation, 7 runs (96 to 97 atoms): 46 to 397 s each on 8 vCPUs (AMD EPYC, Intel Xeon).", "r²SCAN single point, with a search for lower electronic states, in the DFT code, 5 runs (96 to 97 atoms): 453 to 633 s each on 8 vCPUs (AMD EPYC, Intel Xeon).", "PBEsol stresses of the perfect crystal, for its lattice, in the DFT code (3 atoms): 6 s on 16 vCPUs (AMD EPYC).", "PBEsol single point, with a search for lower electronic states, in the DFT code, 2 runs (96 to 97 atoms): 263 to 292 s each on 8 vCPUs (AMD EPYC).", "RPBE stresses of the perfect crystal, for its lattice, in the DFT code (3 atoms): 6 s on 16 vCPUs (AMD EPYC).", "RPBE single point, with a search for lower electronic states, in the DFT code, 2 runs (96 to 97 atoms): 343 to 434 s each on 8 vCPUs (AMD EPYC).", "r²SCAN relaxation, 6 runs (198 to 199 atoms): 147 to 640 s each on 16 vCPUs (AMD EPYC, Intel Xeon).", "r²SCAN relaxation, 15 runs (198 to 199 atoms): 13 to 26 s each on one H200.", "r²SCAN single point, with a search for lower electronic states, in the DFT code, 9 runs (198 to 199 atoms): 43 to 94 s each on one H200.", "PBEsol single point, with a search for lower electronic states, in the DFT code, 4 runs (198 to 199 atoms): 25 to 39 s each on one H200.", "RPBE single point, with a search for lower electronic states, in the DFT code, 4 runs (198 to 199 atoms): 26 to 43 s each on one H200.", "r²SCAN relaxation (325 atoms): 18 s on one H100.", "r²SCAN single point, with a search for lower electronic states, in the DFT code, 2 runs (324 to 325 atoms): 99 to 104 s each on one H100."]}